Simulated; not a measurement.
{"formula": "Li4MnTiO6", "space_group": "C2", "property": "orbital make-up of the electronic states", "method": {"name": "r²SCAN+U (U = 1.7 eV on Mn and 1.4 eV on Ti), with Löwdin's projections of the states", "program": "our DFT code", "known_error": "In our tests on eleven compounds of Cr to Ni, VASP's U, which acts on other orbitals than our DFT code's, gave the d states 1 to 9 points more of the valence edge, in one made the lowest empty state another band's, and moved the d states' centre up by up to 0.4 eV and the anion's p down by up to 0.6 in the five where those were compared, while another choice of orbitals often changes a share by 10 to 60% of itself."}, "notes": ["Our DFT code projects the states on free atoms' orbitals, made orthogonal by Löwdin's method, and our own script averages over energy, so counts and shares are approximate.", "A shell's centre is the mean energy of the middle 80% of its filled states, over all its element's atoms, and its marks are the means around their 10% and 90% points. Its count includes its share of the bonds, so a formally empty shell has one too.", "What a shell has below the lowest energy that is counted, as in the 2s bands of N, O and F, is left out, so its count can be short.", "Energies are from the valence-band top, and states are counted down to −12 eV. A shell may have gaps between its marks, so its centre is a mean and needn't be a level. Weight in a distant band can pull a mark far out, and the centre too.", "The U lowers the filled states of the shell that it acts on and raises the empty ones, so these figures depend on its size.", "The shares of the highest filled and the lowest empty state are means over any states that are degenerate with them. Those within 0.3 eV can differ, since a flatter band nearby can outweigh that state.", "The rest of the states lies in shells that aren't named, such as most elements' outer s, or in no orbital, as between the atoms. Most metals' empty p shells aren't projected on, so their neighbours' counts and shares take in part of that weight.", "The remaining notes are on the crystal's structure and ground state.", "In our tests on oxides, the gap in r²SCAN with a U missed measured ones by 0.5 eV on average, and was about as often too wide as too narrow.", "r²SCAN+U can choose the wrong magnetic order, or give one to a crystal that really has none."], "caution": "The crystal's structure or ground state is in some doubt; see the notes after the results.", "structure": {"cell": {"a": 4.992, "b": 8.638, "c": 5.04, "beta": 109.43}, "sites": [["Li", "2a", 0, 0, 0], ["Li", "2a", 0, 0.321, 0], ["Li", "2a", 0, 0.6464, 0], ["Li", "2b", 0, 0.1584, 0.5], ["Mn", "2b", 0, 0.4907, 0.5], ["Ti", "2b", 0, 0.825, 0.5], ["O", "4c", 0.2193, 0.6544, 0.7297], ["O", "4c", 0.2405, 0.4815, 0.2749], ["O", "4c", 0.2483, 0.3387, 0.7261]], "relaxed_in": "r²SCAN+U (U = 1.7 eV on Mn and 1.4 eV on Ti)", "starting_structure": "a calculated one from the Open Quantum Materials Database"}, "values": {"filled_shells": {"Mn 3d": {"electrons_per_atom": 4.8, "centre_eV": -3.53, "lower_mark_eV": -5.2, "upper_mark_eV": -0.8}, "Ti 3d": {"electrons_per_atom": 1.9, "centre_eV": -3.08, "lower_mark_eV": -4.4, "upper_mark_eV": -1.4}, "O 2p": {"electrons_per_atom": 5.1, "centre_eV": -2.19, "lower_mark_eV": -4.2, "upper_mark_eV": -0.5}}, "shares_within_0.3_eV_of_the_valence_band_top_percent": {"O 2p": 89, "Mn 3d": 9, "Ti 3d": 1, "the rest": 2}, "shares_within_0.3_eV_of_the_conduction_band_bottom_percent": {"Mn 3d": 47, "O 2p": 37, "Ti 3d": 10, "the rest": 6}, "shares_of_the_highest_filled_state_percent": {"O 2p": 88, "Mn 3d": 11, "the rest": 1}, "shares_of_the_lowest_empty_state_percent": {"Mn 3d": 50, "O 2p": 35, "Ti 3d": 7, "the rest": 8}, "other_spins_edge_below_the_valence_band_top_eV": 0.15, "other_spins_edge_above_the_conduction_band_bottom_eV": 0.52, "top_and_bottom_have_opposite_spins": false}, "ground_state": {"method": "r²SCAN+U", "program": "our DFT code", "energy_above_hull_meV_per_atom": 6, "magnetic_order": "ferromagnetic", "kind_of_order_is_decided_in_this_method": false}, "notes_on_the_results": {"notes": ["The remaining notes are on the crystal's structure and ground state.", "The magnetic order is undecided, since the lowest states are too close to rank with confidence.", "The gap depends on the order: in r²SCAN+U and on the same k-points, another state, with opposed spins and no net moment, has a gap that is 0.23 eV wider."]}, "run_times": {"this_property": ["Our DFT code, r²SCAN+U single point with density of states (12 atoms, 6×6×6 k-mesh, 2,352-point k-mesh for the density of states, spin-polarised): 88 s on 16 vCPUs (Intel Xeon)."]}}